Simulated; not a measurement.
{"property": "migration barrier of a dopant or an impurity", "host": "WS2", "host_structure": "bulk 2H", "guest": "Ar", "defect": "interstitial Ar", "charge": 0, "unpaired_electrons": 0, "choice_of_charge": "Only this charge was tried. It needn't be the stable one at a given Fermi level.", "definition": "The highest point of the lowest path that was found on which the guest can travel without end in at least one direction, counted from the defect's lowest form (a form is a relaxed local minimum), at a fixed charge and spin. As for diffusion in equilibrium, the path needn't pass through that form, though a guest that starts there has to get out of it first. The guest may take a host atom's site while that atom stays beside it (within 3.3 Å for the lowest form, unless the path has a lower one, and about 4.7 Å on the way, or 0.3 Å more in the larger cell). It leaves out the energy to form the defect, and any trapping at others.", "method": "Plane-wave PAW DFT in our DFT code, on the host's measured lattice (Schutte et al., 1987, doi:10.1016/0022-4596(87)90057-0), with the supercell fixed and all atoms free, but for one far atom in each layer, whose two coordinates along the layer were fixed to keep the layers in register. Forms were relaxed from many starts and joined by climbing-image elastic bands, in r²SCAN at 420 eV, in 72 sites with one mean-value k-point. The search then went on from its low forms and hops in 192 sites with one mean-value k-point. In all it took 44 relaxations and 15 bands in r²SCAN. r²SCAN's barrier is from single points on the deciding structures, at 520 eV with 2×2×2 k-points. HSE06's adds to each of those the change from r²SCAN to HSE06 in the 72-site cell, where both relaxed the forms and the bands. HSE06 had no search of its own. The barrier has no spin polarisation. Single points at 420 eV, with the searches' k-points, then tested the lowest form and the highest saddle against r²SCAN's triplet and, if that lay under 2.5 eV above, against a start with opposite spins. Warnings about magnetism can come from those. There is no zero-point, thermal, spin–orbit or added dispersion term.", "known_errors": "Against measured barriers of interstitials, r²SCAN missed 13 in covalent semiconductors, mostly silicon, by 0.11 eV on average (at worst 0.75 too low); 5 of H, Li and He in TiO₂, SnO₂ and In₂O₃ by 0.42 eV on average (at worst 1.15 too low); and 10 loosely measured ones, most in nitrides, by 0.43 eV on average (at worst 1.15 too low). HSE06 did about as well. None was of a halogen or in HfO₂, ZrO₂ or Al₂O₃, and a measured barrier can include trapping or be along a harder direction. The search can miss a lower form or path. A second one, with other random starts and twice the effort, moved 3 of 97 barriers by over 0.1 eV. VASP, on the same structures, came within 0.02 eV of 18 r²SCAN barriers of closed-shell defects in hosts with a gap, on average, and 0.11 at worst.", "doubts": ["Some of these results are doubtful; see the notes after them."], "migration_barrier_eV": {"r2SCAN": 1.58, "HSE06": 1.58}, "r2SCAN_barrier_is_for_travel": "within the (0 0 1) plane", "directions": {"about": "These are r²SCAN's as relaxed, and those by extent count from form A. Directions and planes are in the conventional cell, and stand for their equivalents, which together may span more dimensions than one path does. All but the lowest had a lighter search, and so are upper bounds.", "r2SCAN_barriers_by_extent_of_travel_eV": {"within the (0 0 1) plane": 1.58}}, "path": {"about": "Structures and energies here are r²SCAN's as relaxed, before the final single points, and energies count from form A. A letter stands for all of a form's copies by symmetry, and a hop may be taken either way. Up to five of the lowest forms are listed, with those on the path. Other atoms than those named may lie well off their sites.", "forms": {"A": {"r2SCAN_energy_eV": 0.0, "is": "Ar between the sites. Nearest to the guest are 6 S at 2.64 to 2.65 Å."}, "B": {"r2SCAN_energy_eV": 4.34, "is": "Ar between the sites, with a displaced S atom 2.8 Å from it. Nearest to the guest are 5 S at 2.74 to 2.98 Å, 2 S at 3.22 to 3.28 Å and 2 W at 3.26 to 3.30 Å."}}, "hops": [{"hop": 1, "between": ["A", "A"], "largest_moves": "Ar by 3.2 Å", "r2SCAN_energies_along_it_eV": [0.0, 0.19, 0.85, 1.58, 1.19, 0.54, 0.06, 0.0], "is_the_highest": true}], "a_sequence_of_hops_that_repeats": [1], "at_the_highest_saddle": "Nearest to the guest are 2 S at 2.42 Å and 4 S at 2.95 Å."}, "r2SCAN_as_relaxed_by_sites_in_the_supercell_eV": {"72": 1.95, "192": 1.58, "72, for the larger cell's form and saddle": 1.95}, "structures": {"about": "The cells are the host's measured ones. The atoms are those within 4.5 Å of the guest, in Å from it, as r²SCAN relaxed them. The saddle needn't lie beside the lowest form.", "space_group": "P6_3/mmc (194)", "conventional_cell_ang": [[3.153, 0.0, 0.0], [-1.577, 2.731, 0.0], [0.0, 0.0, 12.323]], "supercell_ang": [[12.612, 0.0, 0.0], [-6.306, 10.922, 0.0], [0.0, 0.0, 24.646]], "lowest_form": ["Ar 0.00 0.00 0.00", "S -1.65 0.95 -1.83", "S 0.00 1.91 1.83", "S 1.65 -0.96 1.83", "S 0.00 -1.91 -1.83", "S 1.66 0.95 -1.83", "S -1.66 -0.96 1.83", "W 0.00 1.83 -3.32", "W -1.58 0.91 3.32", "W 1.59 0.91 3.32", "W -1.59 -0.92 -3.32", "W 1.59 -0.92 -3.32", "W 0.00 -1.83 3.32", "S 0.00 3.61 -1.70", "S 3.13 1.80 1.70", "S -3.13 1.80 1.70", "S -3.13 -1.81 -1.70", "S 3.13 -1.81 -1.70", "S 0.00 -3.62 1.70"], "highest_saddle": ["Ar 0.00 0.00 0.00", "S 0.00 1.15 -2.12", "S 0.00 -1.15 2.12", "S -1.55 1.74 1.81", "S 1.55 -1.74 -1.81", "S -1.54 -1.74 -1.81", "S 1.55 1.74 1.81", "W 0.00 0.83 3.43", "W 0.00 -0.83 -3.43", "S -3.09 0.99 -1.80", "S 3.09 -0.99 1.80", "S -3.09 -0.99 1.80", "S 3.10 0.99 -1.80", "W -1.63 1.94 -3.49", "W 1.63 -1.94 3.49", "W -1.63 -1.94 3.50", "W 1.63 1.94 -3.50", "S -1.57 3.68 -1.81", "S 1.57 -3.68 1.81", "S -1.58 -3.68 1.81", "S 1.58 3.68 -1.81"]}, "notes_on_the_results": {"doubts": ["r²SCAN's barrier changed by -0.38 eV from the smaller supercell to the larger, so it may not be converged in the cell's size. The larger has twice as many layers but is only 15% wider, so the guest is hardly more dilute along them."]}, "warnings_in_any_run_including_those_set_aside": {"cutoff_below_recommended": "The cutoff of 420 eV is below the recommended 510 eV.", "neb_end_point": "The last end point has a residual force of 0.0643 eV/Å, so the barrier from this end point is underestimated.", "barrier_in_doubt": "The path is highest at an end point, so it has no barrier, to the accuracy of force_tolerance.", "lost_moment": "An atom or the cell lost its initial magnetic moment.", "no_starting_moments": "The calculation may have missed a lower-energy magnetic state."}, "run_times": ["a first look at one charge, with several r²SCAN relaxations side by side, in our DFT code (73 atoms): 292 s on 16 vCPUs (AMD EPYC).", "a stretch of the search, which is many r²SCAN relaxations and elastic bands, in our DFT code, 2 runs (73 to 193 atoms): 1,854 to 8,670 s each on 16 vCPUs (AMD EPYC).", "r²SCAN single point, in our DFT code, 2 runs (73 atoms): 19 to 21 s each on 16 vCPUs (AMD EPYC).", "r²SCAN single point, at the higher cutoff and on the finer mesh, in our DFT code, 2 runs (193 atoms): 233 to 235 s each on 16 vCPUs (AMD EPYC).", "relaxations in r²SCAN and then in HSE06, in our DFT code (73 atoms): 104 s on 16 vCPUs (AMD EPYC).", "elastic bands in r²SCAN and then in HSE06, with their ends' relaxations, in our DFT code (73 atoms): 515 s on 16 vCPUs (AMD EPYC).", "HSE06 single point, in our DFT code (73 atoms): 91 s on 16 vCPUs (AMD EPYC).", "r²SCAN single points that test a closed shell against spin-polarised states, in our DFT code (193 atoms): 469 s on 16 vCPUs (AMD EPYC).", "r²SCAN and HSE06 single points that test a closed shell against spin-polarised states, in our DFT code, 2 runs (73 atoms): 475 to 593 s each on 16 vCPUs (AMD EPYC)."]}